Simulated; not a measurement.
{"formula": "FeAlBr6", "space_group": "Cm", "property": "orbital make-up of the electronic states", "method": {"name": "r²SCAN+U+rVV10 (U = 2.5 eV on Fe), with Löwdin's projections of the states", "program": "our DFT code", "known_error": "In our tests on eleven compounds of Cr to Ni, VASP's U, which acts on other orbitals than our DFT code's, gave the d states 1 to 9 points more of the valence edge, in one made the lowest empty state another band's, and moved the d states' centre up by up to 0.4 eV and the anion's p down by up to 0.6 in the five where those were compared, while another choice of orbitals often changes a share by 10 to 60% of itself."}, "notes": ["Our DFT code projects the states on free atoms' orbitals, made orthogonal by Löwdin's method, and our own script averages over energy, so counts and shares are approximate.", "A shell's centre is the mean energy of the middle 80% of its filled states, over all its element's atoms, and its marks are the means around their 10% and 90% points. Its count includes its share of the bonds, so a formally empty shell has one too.", "Energies are from the valence-band top, and states are counted down to −12 eV, or −17 for Al 3p and Br 4p. A shell may have gaps between its marks, so its centre is a mean and needn't be a level. Weight in a distant band can pull a mark far out, and the centre too.", "The U lowers the filled states of the shell that it acts on and raises the empty ones, so these figures depend on its size.", "The shares of the highest filled and the lowest empty state are means over any states that are degenerate with them. Those within 0.3 eV can differ, since a flatter band nearby can outweigh that state.", "The rest of the states lies in shells that aren't named, such as most elements' outer s, or in no orbital, as between the atoms. Most metals' empty p shells aren't projected on, so their neighbours' counts and shares take in part of that weight.", "These states are calculated without spin–orbit coupling, which would split Br 4p.", "The remaining notes are on the crystal's structure and ground state.", "In our tests on five chlorides and bromides, the gap in r²SCAN with a U was up to 1.5 eV too narrow.", "r²SCAN+U+rVV10 can choose the wrong magnetic order, or give one to a crystal that really has none."], "structure": {"cell": {"a": 12.579, "b": 7.284, "c": 7.21, "beta": 125.06}, "sites": [["Fe", "2a", 0, 0, 0], ["Al", "2a", 0.3069, 0, 0.1481], ["Br", "2a", 0.3464, 0, 0.8799], ["Br", "2a", 0.4754, 0, 0.5137], ["Br", "2a", 0.8219, 0, 0.6352], ["Br", "2a", 0.9689, 0, 0.2835], ["Br", "4b", 0.1572, 0.2432, 0.0712]], "relaxed_in": "r²SCAN+U+rVV10 (U = 2.5 eV on Fe)", "starting_structure": "a guess, made by putting other elements into another crystal's structure, and relaxing or resizing it with learned potentials"}, "values": {"filled_shells": {"Fe 3d": {"electrons_per_atom": 5.9, "centre_eV": -5.48, "lower_mark_eV": -6.3, "upper_mark_eV": -1.4}, "Al 3p": {"electrons_per_atom": 1.6, "centre_eV": null, "lower_mark_eV": null, "upper_mark_eV": -1.4}, "Br 4p": {"electrons_per_atom": 5.4, "centre_eV": -1.48, "lower_mark_eV": -3.6, "upper_mark_eV": -0.2}}, "shares_within_0.3_eV_of_the_valence_band_top_percent": {"Br 4p": 96, "Fe 3d": 2, "the rest": 1}, "shares_within_0.3_eV_of_the_conduction_band_bottom_percent": {"Fe 3d": 79, "Br 4p": 18, "the rest": 2}, "shares_of_the_highest_filled_state_percent": {"Br 4p": 97, "Fe 3d": 2, "Al 3p": 1, "the rest": 1}, "shares_of_the_lowest_empty_state_percent": {"Fe 3d": 74, "Br 4p": 23, "the rest": 2}}, "ground_state": {"method": "r²SCAN+U+rVV10", "program": "our DFT code", "energy_above_hull_meV_per_atom": 61, "magnetic_order": "antiferromagnetic"}, "notes_on_the_results": {"notes": ["Part of Al 3p lies far down, among the s bands, which pull its lower mark down to −14.4 eV, and can pull its centre too, which comes out at −6.46 eV, so neither is given as a value."]}, "run_times": {"this_property": ["Our DFT code, r²SCAN+U+rVV10 single point with density of states (16 atoms, 48 k-points, 384-point k-mesh for the density of states, spin-polarised): 2.3 min on 16 vCPUs (Intel Xeon)."]}}